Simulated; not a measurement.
{"property": "capture of carriers at a defect's level", "host": "β-Si₃N₄", "formula": "Si3N4", "space_group": "P6_3/m", "defect": "Os on a site of Si", "symbol": "Os_Si", "level": "(+1/0)", "series": ["Capture at the levels of Os_Si in β-Si₃N₄", "Capture at the (+1/0) level of Os_Si in β-Si₃N₄, alone and with a neighbouring defect", "Capture at the (+1/0) level of defects on a site of Si in β-Si₃N₄", "Capture at the (+1/0) level of Os on a cation's site, in several hosts"], "method": "Every value is calculated by DFT, and not measured, in our plane-wave PAW DFT code. Each is under its method's name: the screened hybrid HSE06; DD-r²SCAN, which is r²SCAN with a share of 1/ε∞ = 0.248 of unscreened exact exchange; the middle-range hybrid HISS; or plain r²SCAN, whose gap is too narrow. The cell has 168 sites, on r²SCAN's lattice, with one mean-value k-point and smooth cutoffs centred on 480 eV (HSE06 and HISS) and 540 eV (DD-r²SCAN and r²SCAN). Each charge's start came from a search of many sites, shapes and spins in r²SCAN and HSE06. HSE06 relaxed those starts. To find two states that a downhill path joins, one charge's structure is then given the other charge and relaxed. Each method relaxed both states at those spins, and followed each along the line through the minima, with closed shells kept unpolarised. Lower electronic states were searched for at both minima's structures, and not at the other points. The points take a looser SCF tolerance than the default, which moved a test's energy by under 0.2 meV. Where the carrier leaves its orbital on the defect, the difference of the two curves is extended as a straight line. Levels have Kumagai and Oba's correction (Phys. Rev. B 89, 195205), and count from that method's own band edges. The ions beyond the cell are added, as a second vibration that a point charge displaces, to the relaxation energies, Huang–Rhys factors, light, barriers and cross-sections. Cross-sections follow Alkauskas, Yan and Van de Walle (Phys. Rev. B 90, 075202), on each method's anharmonic curves. All take HSE06's electron–phonon coupling with the bands within 26 meV of the edge, uncorrected for the cell's charge, and a point charge's Sommerfeld factor at HSE06's harmonic mean mass. That analysis is by our own code. There is no spin–orbit coupling, dispersion term, vibrational entropy or narrowing of the gap by vibrations.", "lab_check": {"result": "This kind missed most of the marks that were set before it was compared with measurements. Only its levels passed. The figures are HSE06's, mostly for Si, Ge and GaN, and no gate oxide or silicon nitride was checked.", "levels": "Passed in HSE06 and DD-r²SCAN, and missed in the other two. 55 of 57 were found, and missed by 0.13 eV on average (10% of the gap), and by up to 0.67. DD-r²SCAN's missed by 0.13, HISS's by 0.18 and r²SCAN's by 0.28. Differences within a host missed by 0.14 eV, which is 90% of their mean size, though those over 0.2 eV had the right sign in 93% of pairs. The only three in oxides (Ga₂O₃ and ZnO) were all about 0.4 eV too shallow (34 to 71% of their depth). HSE06's gaps of GaN and AlN are 8% too narrow, and the other hybrids' 5 to 16% too wide. Oxides' gaps may be further off.", "relaxation_energies": "Missed. 20 were too large by 0.17 eV on average (53% of the measured mean), as an offset and not a factor, and the other hybrids' were larger still. In GaN about 0.07 eV of that comes from how the measured ones are defined. Changes within a host were good to 28%, and those over 0.1 eV had the right sign in 96% of pairs. Ten phonon energies were 37% too low, largely as they leave out the ions beyond the cell.", "light": "Missed. All 16 energies were too low, by 0.45 eV on average (17%; DD-r²SCAN's missed by 12% and HISS's by 11%) and by up to 1.3 in ZnO, though changes over 0.2 eV within a host all had the right sign. Ten widths in GaN were within 11% on average, but their order was unreliable.", "cross_sections": "Missed badly. 30 of 44 got a value. The 16 that release under three times their relaxation energy were off by a median factor of 10, and by up to 10⁵. The other 14 were off by a median factor of about 6,000, and by up to 10¹⁰ or more, nearly all too low, as were all 7 at attractive centres.", "barriers": "Missed. The cross-sections' own had a value for only 11, which missed by 0.02 eV on average, or as much as their size. Of the 16 classical barriers on the curves, 8 were under 0.1 eV, and the rest were 0.12 to 2.3 eV. So a high barrier or a small cross-section here doesn't show that the real capture is slow."}, "known_error": "A random sample, of 69 levels of 25 defects, was repeated in HSE06 in a cell about twice as large, at one k-point. In gaps over 2 eV the levels moved by 0.3% of the gap on average, the relaxation energies by 1.5% of their mean and the barriers by 5% of theirs. In narrower gaps those were 1.3%, 7% and 27%, the last mostly in a few cases. Cross-sections typically moved under twofold, but at worst by over 10⁵ (in Ge). By the later, fuller set of those repeats, about one in nine distances between the minima, and one in seven Huang–Rhys factors, moved by 10% or more. Searching 26 crossings in all coordinates changed their barriers by about 20% of their mean, and lowered 5 by over 0.1 eV. In a small cell, VASP's HSE06 repeated 172 sums of the two relaxation energies to 0.3% of their mean in the wider gaps, and to 0.5% in the narrower. In one more it ended in another electronic state, and was 55% higher. A barrier that rests on an extended curve is rough. Searching 47 defects again, with three times the random moves, found a state that was over 0.1 eV lower at 5 of their 154 stable charges (3%), all in oxides.", "definitions": "Q is the mass-weighted distance along the straight line from the higher charge's minimum (x = 0) to the lower's (x = 1). A charge's relaxation energy is its energy at the other's structure above its own minimum. Its phonon energy is from the cell's curvature along Q about that minimum, and its Huang–Rhys factor counts the phonons in its relaxation. A barrier on the curves is the least classical energy at which the two states meet, with the carrier at its band's edge. Tunnelling or a crossing off the line can make a real activation energy far lower, and a repulsive centre's field adds to it. Marcus's is (released − λ)²/4λ, for the mean relaxation energy λ, where the two are within twofold. A capture is inverted if it releases more than the final charge's relaxation energy. Light's energies are vertical ones, between the level and that band's edge. They're given where they lie in the gap and both charges keep the carrier on the defect, and don't show that it glows. A width is at half height, for a Gaussian. It takes one vibration along the line for all those in the cell, and so is narrower than they would give wherever soft and stiff ones both take part. A cross-section is for direct capture by many phonons alone, into one final structure, and is the coefficient over √(3kT/m), with the density-of-states mass. It leaves out capture through excited or hydrogen-like states, other vibrations, Auger capture and light, so a real one can be far larger. The carrier is taken to be in its band, though many oxides trap holes by themselves. A host's atom between the sites, with an empty site beside it, has sometimes just swung aside by about 1 Å, with its bonds whole. A small v is a vacancy.", "band_gap_eV": {"HSE06": 5.77, "DD-r²SCAN": 6.95, "HISS": 6.62, "r²SCAN": 4.99}, "level_above_valence_band_eV": {"HSE06": 1.51, "DD-r²SCAN": 2.02, "HISS": 1.84, "r²SCAN": 1.08}, "distance_between_the_minima_u½Å": {"HSE06": 1.66, "DD-r²SCAN": 1.74, "HISS": 1.75, "r²SCAN": 1.65}, "longest_move_of_an_atom_Å": {"HSE06": 0.1, "DD-r²SCAN": 0.11, "HISS": 0.11, "r²SCAN": 0.1}, "part_of_each_relaxation_energy_from_ions_beyond_the_cell_eV": 0.21, "states": [{"charge": 1, "net_spin_μB": 1, "structure_in_HSE06": "One Os lies on a 4-fold site of Si, with 4 N at 1.84 to 1.96 Å.", "relaxation_energy_eV": {"HSE06": 0.67, "DD-r²SCAN": 0.69, "HISS": 0.71, "r²SCAN": 0.62}, "phonon_energy_meV": {"HSE06": 37, "DD-r²SCAN": 36, "HISS": 37, "r²SCAN": 36}, "Huang_Rhys_factor": {"HSE06": 14.0, "DD-r²SCAN": 15.0, "HISS": 15.0, "r²SCAN": 13.0}}, {"charge": 0, "net_spin_μB": 0, "structure_in_HSE06": "One Os lies 0.34 Å from a 4-fold site of Si, with 5 N at 1.84 to 2.56 Å.", "relaxation_energy_eV": {"HSE06": 0.69, "DD-r²SCAN": 0.72, "HISS": 0.74, "r²SCAN": 0.65}, "phonon_energy_meV": {"HSE06": 39, "DD-r²SCAN": 38, "HISS": 39, "r²SCAN": 38}, "Huang_Rhys_factor": {"HSE06": 14.0, "DD-r²SCAN": 15.0, "HISS": 15.0, "r²SCAN": 13.0}}], "electron_capture": {"reaction": "Os_Si(+1) + e⁻ → Os_Si(0)", "centre": "attractive", "energy_released_eV": {"HSE06": 4.25, "DD-r²SCAN": 4.93, "HISS": 4.78, "r²SCAN": 3.9}, "barrier_rests_on_an_extended_curve_in": "HSE06, DD-r²SCAN and r²SCAN", "barrier_on_the_curves_eV": {"HSE06": "over 2.5", "DD-r²SCAN": "over 2.5", "HISS": "over 2.5", "r²SCAN": "over 2.5"}, "Marcus's_barrier_eV": {"HSE06": "over 2.5", "DD-r²SCAN": "over 2.5", "HISS": "over 2.5", "r²SCAN": "over 2.5"}, "emitted_light_eV": {"HSE06": 3.56, "DD-r²SCAN": 4.22, "HISS": 4.04, "r²SCAN": 3.25}, "its_width_at_0_K_eV": {"HSE06": 0.5, "DD-r²SCAN": 0.51, "HISS": 0.51, "r²SCAN": 0.49}, "absorbed_light_that_frees_the_carrier_eV": {"HSE06": 4.92, "DD-r²SCAN": 5.62, "HISS": 5.5, "r²SCAN": 4.53}, "doubts_on_the_cross_section": "In HSE06 the capture releases over three times its relaxation energy, where one vibration gives far too little, and other routes usually take over. The coupling along the line is very weak, as it is where symmetry forbids it, so other vibrations, or a band just past the edge, may carry the capture. An attractive centre often captures much faster through its hydrogen-like states.", "direct_multiphonon_cross_section_at_300_K_cm²": {"HSE06": "under 1e-24", "DD-r²SCAN": "under 1e-24", "HISS": "under 1e-24", "r²SCAN": "under 1e-24"}, "in_HSE06": {"coupling_eV_per_u½Å": 0.0003, "coupling_taken_at": "Os_Si(0)", "Sommerfeld_factor_at_300_K": 14.0}}, "hole_capture": {"reaction": "Os_Si(0) + h⁺ → Os_Si(+1)", "centre": "neutral", "energy_released_eV": {"HSE06": 1.51, "DD-r²SCAN": 2.02, "HISS": 1.84, "r²SCAN": 1.08}, "barrier_rests_on_an_extended_curve_in": "HSE06, DD-r²SCAN and HISS", "barrier_on_the_curves_eV": {"r²SCAN": 0.09}, "Marcus's_barrier_eV": {"HSE06": 0.26, "DD-r²SCAN": 0.61, "HISS": 0.42, "r²SCAN": 0.08}, "emitted_light_eV": {"HSE06": 0.85, "DD-r²SCAN": 1.33, "HISS": 1.13, "r²SCAN": 0.46}, "its_width_at_0_K_eV": {"HSE06": 0.49, "DD-r²SCAN": 0.49, "HISS": 0.5}, "absorbed_light_that_frees_the_carrier_eV": {"HSE06": 2.21, "DD-r²SCAN": 2.74, "HISS": 2.59, "r²SCAN": 1.74}, "direct_multiphonon_cross_section_at_300_K_cm²": {"HSE06": 1.5e-20, "DD-r²SCAN": 7.2e-23, "HISS": 1e-21, "r²SCAN": 3.6e-19}, "its_range_among_the_hybrids_in_decades": 2.3, "in_HSE06": {"coupling_eV_per_u½Å": 0.0005, "coupling_taken_at": "Os_Si(+1)", "Sommerfeld_factor_at_300_K": 1.0, "coefficient_at_300_K_cm³_per_s": 1.8e-13, "cross_section_cm²": {"150 K": 1.3e-20, "450 K": 2.3e-20}, "its_activation_energy_near_300_K_eV": 0.02}}, "agreement_between_methods": {"the_level_lies": {"in the gap's lower half": "HSE06, DD-r²SCAN, HISS and r²SCAN"}, "the_lower_barrier_on_the_curves_is": {"the hole's": "HSE06, DD-r²SCAN, HISS and r²SCAN"}, "the_electron's_capture_is": {"inverted": "HSE06, DD-r²SCAN, HISS and r²SCAN"}, "the_hole's_capture_is": {"inverted": "HSE06, DD-r²SCAN, HISS and r²SCAN"}, "range_of_λ_among_the_hybrids_as_percent_of_its_mean": 7}, "atoms_in_HSE06": {"orbital_that_takes_the_carrier": "By Löwdin's projections at x = 0.5 and one k-point, which can make like atoms differ, it has 57% on Os1 (mostly d), 14% on N2 (mostly p) and 14% on N3 (mostly p), and 1% on the half of the atoms that is furthest from the defect.", "bonds_and_near_distances_that_change_most_Å_from_+1_to_0": ["N5–Os1 2.688 → 2.562", "N4–Os1 1.962 → 2.027", "N3–Os1 1.877 → 1.937", "N2–Os1 1.876 → 1.937", "N3–Si2 1.750 → 1.702", "N2–Si1 1.750 → 1.703"], "columns": "atom | place at x = 0, in Å from the defect's middle | move to x = 1, in Å | moments at x = 0 and 1, in μB | Bader charges likewise", "nearest_atoms": ["Os1 | 0.00 0.00 0.00 | 0.10 0.01 0.00 | 0.56 0.00 | 1.79 1.55", "N1 | 1.33 -1.27 0.00 | 0.05 -0.05 0.00 | 0.01 0.00 | -1.82 -1.90", "N2 | -0.26 0.90 -1.63 | -0.07 0.02 -0.03 | 0.14 0.00 | -1.87 -2.03", "N3 | -0.26 0.90 1.63 | -0.07 0.02 0.03 | 0.14 0.00 | -1.88 -2.03", "N4 | -1.61 -1.12 0.00 | 0.03 -0.01 0.00 | 0.02 0.00 | -1.97 -2.04", "N5 | 2.41 1.19 0.00 | -0.03 -0.01 0.00 | 0.00 0.00 | -2.32 -2.31", "Si1 | -0.42 2.63 -1.49 | -0.01 -0.03 0.00 | 0.01 0.00 | 3.19 3.19", "Si2 | -0.42 2.63 1.49 | -0.01 -0.03 0.00 | 0.01 0.00 | 3.19 3.19"]}, "curves_in_HSE06": {"columns": "x | Q in u½Å | the cell's energy in eV above its own minimum, of Os_Si(+1) | of Os_Si(0). Brackets mark a point that the curve leaves out, as one charge's electrons are changing their state there or before it, and a dash one that wasn't obtained.", "points": ["-2.57 | -4.28 | 2.580 | (5.035)", "-1.84 | -3.06 | 1.381 | 3.439", "-1.18 | -1.96 | 0.588 | 2.144", "-0.56 | -0.93 | 0.135 | 1.143", "0.00 | 0.00 | 0.000 | 0.487", "0.25 | 0.42 | 0.028 | 0.277", "0.50 | 0.83 | 0.113 | 0.124", "0.75 | 1.25 | 0.257 | 0.031", "1.00 | 1.66 | 0.459 | 0.000", "1.53 | 2.54 | 1.082 | 0.144", "2.08 | 3.46 | (1.899) | 0.603", "2.64 | 4.39 | – | 1.400", "3.23 | 5.38 | – | 2.596"]}, "host_crystal": {"primitive_cell_Å": ["0.0000 0.0000 -2.9061", "3.8027 -6.5865 0.0000", "-7.6055 0.0000 0.0000"], "supercell_matrix": [[0, 2, 1], [0, 1, -1], [-4, -1, 0]], "nearest_image_Å": 13.2, "means_over_directions_in_r²SCAN": {"optical_permittivity": 4.02, "static_permittivity": 7.75, "mean_longitudinal_optical_phonon_meV": 130}, "masses_of_one_band_and_valley_in_HSE06": {"electron": {"density_of_states": 0.71, "harmonic_mean": 0.47}, "hole": {"density_of_states": 1.0, "harmonic_mean": 0.96}}}, "run_times": ["HSE06 relaxation and search for lower electronic states in our DFT code, 3 runs (168 atoms): 30 to 43 s each on one H200.", "HSE06 in our DFT code: both charges' relaxations, the points of both curves, and the searches for lower electronic states (168 atoms): 231 s on one H200.", "HSE06 relaxation of the perfect supercell, and band edges in the primitive cell, in our DFT code (168 atoms): 27 s on one H200.", "HSE06 electron–phonon couplings with the band edges in our DFT code (168 atoms): 89 s on one H200.", "DD-r²SCAN in our DFT code: both charges' relaxations, the points of both curves, and the searches for lower electronic states (168 atoms): 248 s on one H200.", "DD-r²SCAN relaxation of the perfect supercell, and band edges in the primitive cell, in our DFT code (168 atoms): 16 s on one H200.", "HISS in our DFT code: both charges' relaxations, the points of both curves, and the searches for lower electronic states (168 atoms): 359 s on one H200.", "HISS relaxation of the perfect supercell, and band edges in the primitive cell, in our DFT code (168 atoms): 37 s on one H200.", "r²SCAN in our DFT code: both charges' relaxations, the points of both curves, and the searches for lower electronic states (168 atoms): 772 s on 32 vCPUs (AMD EPYC).", "r²SCAN relaxation of the perfect supercell, and band edges in the primitive cell, in our DFT code (168 atoms): 9 s on 32 vCPUs (AMD EPYC)."]}